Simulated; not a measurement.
{"formula": "Pb3Bi2F12", "space_group": "P1", "property": "orbital make-up of the electronic states", "method": {"name": "r²SCAN, with Löwdin's projections of the states", "program": "our DFT code", "known_error": "In our tests on 61 crystals, our DFT code and VASP agreed within 0.05 eV on a centre and 1 point on a share nine times in ten, but another choice of orbitals often changes a share by 10 to 60% of itself, and typically moves a centre by 0.1 eV, or by 0.3 for an early metal's d and 0.7 for a metal's p."}, "notes": ["Our DFT code projects the states on free atoms' orbitals, made orthogonal by Löwdin's method, and our own script averages over energy, so counts and shares are approximate.", "A shell's centre is the mean energy of the middle 80% of its filled states, over all its element's atoms, and its marks are the means around their 10% and 90% points. Its count includes its share of the bonds, so a formally empty shell has one too.", "What a shell has below the lowest energy that is counted, as in the 2s bands of N, O and F, is left out, so its count can be short.", "Energies are from the valence-band top, and states are counted down to −12 eV, or −17 for Pb 6s and Bi 6s. A shell may have gaps between its marks, so its centre is a mean and needn't be a level. Weight in a distant band can pull a mark far out, and the centre too.", "The shares of the highest filled and the lowest empty state are means over any states that are degenerate with them. Those within 0.3 eV can differ, since a flatter band nearby can outweigh that state.", "The rest of the states lies in shells that aren't named, such as most elements' outer s, or in no orbital, as between the atoms.", "These states are calculated without spin–orbit coupling, which would split Bi 6p and Pb 6p.", "The remaining notes are on the crystal's structure and ground state.", "Without spin–orbit coupling, the gap in r²SCAN of a compound of Pb, Bi or Po can be far wider than the real one, as it is in PbTe and Bi₂Te₃.", "With spin–orbit coupling a gap in r²SCAN is usually too narrow, so it needn't be nearer the real one than the gap without."], "values": {"filled_shells": {"Pb 6s": {"electrons_per_atom": 1.9, "centre_eV": -4.3, "lower_mark_eV": -6.3, "upper_mark_eV": -0.1}, "Pb 6p": {"electrons_per_atom": 0.7, "centre_eV": -3.12, "lower_mark_eV": -3.8, "upper_mark_eV": -2.2}, "Bi 6s": {"electrons_per_atom": 1.8, "centre_eV": -7.41, "lower_mark_eV": -9.5, "upper_mark_eV": -1.0}, "Bi 6p": {"electrons_per_atom": 1.0, "centre_eV": -3.97, "lower_mark_eV": -5.0, "upper_mark_eV": -1.7}, "F 2p": {"electrons_per_atom": 5.6, "centre_eV": -2.59, "lower_mark_eV": -4.6, "upper_mark_eV": -1.2}}, "shares_within_0.3_eV_of_the_valence_band_top_percent": {"F 2p": 64, "Pb 6s": 34, "the rest": 1}, "shares_within_0.3_eV_of_the_conduction_band_bottom_percent": {"Pb 6p": 45, "Bi 6p": 35, "F 2p": 8, "Pb 6s": 1, "Bi 6s": 1, "the rest": 11}, "shares_of_the_highest_filled_state_percent": {"F 2p": 63, "Pb 6s": 36, "the rest": 1}, "shares_of_the_lowest_empty_state_percent": {"Pb 6p": 51, "Bi 6p": 31, "F 2p": 6, "the rest": 12}}, "structure": {"cell": {"a": 4.26, "b": 4.26, "c": 17.096, "alpha": 85.17, "beta": 84.06, "gamma": 59.58}, "sites": [["Pb", "1a", 0, 0, 0], ["Pb", "1a", 0.2195, 0.2595, 0.3972], ["Pb", "1a", 0.601, 0.6345, 0.1991], ["Bi", "1a", 0.4908, 0.3308, 0.7943], ["Bi", "1a", 0.9158, 0.8553, 0.5843], ["F", "1a", 0.0911, 0.2574, 0.5543], ["F", "1a", 0.2551, 0.2907, 0.2494], ["F", "1a", 0.3388, 0.4635, 0.6624], ["F", "1a", 0.3573, 0.3451, 0.9437], ["F", "1a", 0.4215, 0.613, 0.5165], ["F", "1a", 0.5378, 0.6151, 0.3443], ["F", "1a", 0.6587, 0.6602, 0.0455], ["F", "1a", 0.6941, 0.7222, 0.7876], ["F", "1a", 0.8281, 0.9359, 0.4468], ["F", "1a", 0.9553, 0.1061, 0.7083], ["F", "1a", 0.9521, 0.9736, 0.1521], ["F", "1a", 1.0023, 1.0461, 0.8566]], "relaxed_in": "r²SCAN", "starting_structure": "a calculated one from the Materials Project"}, "ground_state": {"method": "r²SCAN", "program": "our DFT code", "energy_above_hull_meV_per_atom": 56, "magnetic_order": "none"}, "run_times": {"this_property": ["Our DFT code, r²SCAN single point with density of states (17 atoms, 147 k-points, 900-point k-mesh for the density of states): 4.2 min on 16 vCPUs (Intel Xeon)."]}}